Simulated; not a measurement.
{"formula": "Li2FeGeO4", "space_group": "Pmn2_1", "property": "refractive index and optical absorption", "method": {"name": "r²SCAN+U by independent particles, moved to HSE06's gap, without excitons, local fields, phonons or spin–orbit coupling", "program": "dft", "known_error": "We have no test on magnets, and in our tests on 54 other crystals with direct gaps over 1.2 eV, it missed the refractive index measured below the gap by 3% on average."}, "notes": ["In a magnet one shift for all transitions is crude, and those within an ion's own shell, which colour many such crystals, are missing.", "The onsets share the error of HSE06's gap. In our tests on 44 magnetic insulators of 3d metals, HSE06 missed the measured gap, mostly an edge of absorption, by 0.7 eV on average, and was usually too wide.", "The remaining notes are on the crystal's structure and ground state.", "In our tests on oxides, the gap in r²SCAN with a U missed measured ones by 0.5 eV on average, and was about as often too wide as too narrow.", "r²SCAN+U can choose the wrong magnetic order, or give one to a crystal that really has none."], "caution": "The crystal's structure or ground state is in some doubt; see the notes after the results.", "structure": {"cell": {"a": 6.437, "b": 5.41, "c": 5.007}, "sites": [["Li", "4b", 0.2497, 0.1683, 0], ["Fe", "2a", 0, 0.6854, 0.007], ["Ge", "2a", 0, 0.3324, 0.4919], ["O", "2a", 0, 0.3258, 0.1403], ["O", "2a", 0, 0.644, 0.5958], ["O", "4b", 0.2243, 0.1787, 0.6073]], "relaxed_in": "r²SCAN+U (U = 2.5 eV on Fe)", "starting_structure": "a calculated one from the Materials Project"}, "values": {"refractive_index_at_long_wavelengths": 1.77, "electronic_permittivity": 3.15, "refractive_index_at_589_nm": 1.81, "refractive_index_at_589_nm_by_polarisation": {"along a": 1.81, "along b": 1.8, "along c": 1.81}, "birefringence_at_long_wavelengths": 0.011, "birefringence_at_589_nm": 0.012, "abbe_number": 33, "onset_of_direct_absorption_at_1_per_μm_eV": 3.86, "onset_above_band_gap_eV": 1.1, "onset_of_direct_absorption_at_10_per_μm_eV": 5.38, "direct_absorption_at_589_nm_per_μm": 0, "efficiency_of_an_ideal_solar_cell_0.5_μm_thick_by_direct_absorption_percent": 1.1}, "ground_state": {"method": "r²SCAN+U", "program": "dft", "energy_above_hull_meV_per_atom": 0, "magnetic_order": "antiferromagnetic"}, "notes_on_the_results": {"notes": ["Every transition is moved up by 0.60 eV, which makes the least direct gap 2.77 eV, as in HSE06. That is also its band gap.", "The transition across r²SCAN+U's least direct gap is weak: its Kane energy 2|p|²/m is 0.01 eV, as a mean over polarisations (0.00 along a, 0.04 along b and 0.00 along c). The first transition at that point whose mean Kane energy is 1 eV or more lies 1.85 eV higher.", "Direct absorption that is under 1 per μm, but can still matter in a thick piece, begins at the least direct gap of 2.77 eV.", "Some polarisation reaches 1 per μm at 3.81 eV, and at 4.40 eV all of them do, a spread of 0.60 eV. By axis, it is first reached at 4.07 eV along a, 3.81 eV along b and 3.89 eV along c. In between, the strongest absorption falls back to 1.6 per μm, at 4.17 eV.", "Up to 10 eV, the mean ε₂, smoothed by 0.1 eV, has peaks of 2.4 at 6.9 eV and 3.1 at 8.5 eV.", "Sunlight (AM1.5G) offers 3.4 mA/cm² above the band gap of 2.77 eV, of which a film 500 nm thick on a mirror, with no reflection at its front, absorbs 0.5. With only the radiative loss of a perfect absorber with that gap, a film's efficiency would be 1.1%.", "The remaining notes are on the crystal's structure and ground state.", "The lowest calculated mixture of competing phases rests on the fitted energy of Fe, with which that metal's compounds are usually off by 0.1 eV for each of its atoms, and seldom by over 0.3. Alloys and other metal-rich compounds of Fe are left out in r²SCAN+U, and one of them might lower the mixture."]}, "run_times": {"this_property": ["HSE06 single point with band energies (32 atoms, 24 k-points, bands at 5 k-points, spin-polarised): 57 s on 16 vCPUs (AMD EPYC 9R45).", "r²SCAN+U single point with independent-particle optics (32 atoms, 120 k-points, 60-point k-mesh for the optics, 222 bands, k·p interpolation between the k-points, spin-polarised): 2.9 min on 16 vCPUs (Intel Xeon).", "r²SCAN+U single point with independent-particle optics (32 atoms, 120 k-points, 1 k-point for the optics, 63 empty bands, spin-polarised): 2.3 min on 16 vCPUs (Intel Xeon).", "Together these used 99 vCPU-minutes."]}}